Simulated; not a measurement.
{"formula": "LuAu2", "space_group": "I4/mmm", "property": "relaxed structure and ground state", "method": {"name": "r²SCAN0", "program": "dft", "in_general": "The crystal is relaxed with density functional theory in a plane-wave PAW code, using r²SCAN0, a hybrid of r²SCAN with a quarter of exact exchange, with spin. DFT starts from a learned potential's guess (PET-MAD or PET-OMat) where that lies near the starting structure, and from the starting structure too where the guess goes far. A few collinear magnetic orders are tried wherever a moment survives, and the relaxation keeps the starting symmetry unless such an order lowers it. All this is at 0 K, for perfectly ordered crystals, without zero-point energy, spin–orbit coupling, a Hubbard U or long-range dispersion forces. Here r²SCAN relaxes each crystal first and searches its magnetic orders. r²SCAN0 then relaxes it again on a coarser k-mesh, and its energy is corrected to the usual mesh by the change that r²SCAN shows between the two. In HSE06, where we tested it, that leaves an error of about 2 meV per atom in an insulator, and up to 20 in a metal. Where both functionals give a crystal no moments and a gap of over 0.15 eV, and r²SCAN shows that the coarser mesh displaces its structure, that is corrected in the same way."}, "notes": ["r²SCAN0 began from r²SCAN's result, and ran on a coarser k-mesh. Its energy is corrected to the usual mesh by the change that r²SCAN shows between the two, which in a metal leaves it uncertain by 5 to 20 meV per atom."], "structure": {"cell": {"a": 3.64, "c": 8.944}, "sites": [["Lu", "2a", 0, 0, 0], ["Au", "4e", 0, 0, 0.3358]], "relaxed_in": "r²SCAN0", "starting_structure": "a calculated one from the Materials Project", "before_relaxation": {"space_group": "I4/mmm", "cell": {"a": 3.645, "c": 8.897}, "sites": [["Lu", "2a", 0, 0, 0], ["Au", "4e", 0, 0, 0.3361]]}}, "values": {"volume_Å3_per_atom": 19.76, "density_g_per_cm3": 15.94, "formation_energy_eV_per_atom": -0.925, "band_gap_eV": 0.0, "magnetic_order": "none"}, "notes_on_the_results": {"notes": ["Relaxed LuAu₂: space group I4/mmm, 3 atoms in the primitive cell, 19.76 Å³ per atom, 15.94 g/cm³", "Neighbours: Lu has 10 Au (8 at 2.96 and 2 at 3.00 Å). Au has 5 Au (1 at 2.94 and 4 at 3.00 Å) and 5 Lu (4 at 2.96 and 1 at 3.00 Å). The shortest Lu–Lu distance is 3.64 Å.", "Formation energy: −0.925 eV per atom, from hcp Lu (space group P6_3/mmc, ferromagnetic in the lowest state that our search found in r²SCAN0, unlike the real metal) and fcc Au (space group Fm-3m).", "Magnetism: no moments. No lower state with moments came from a search in r²SCAN.", "r²SCAN had relaxed the crystal to 19.79 Å³ per atom.", "Band gap (r²SCAN0): none, so it is a metal."]}, "run_times": {"this_calculation": ["r²SCAN single point, 6 runs (3 atoms): from 5 s (512 k-points, light settings) to 9 s (3,888 k-points) on 4 vCPUs, summing to 43 s.", "r²SCAN relaxation (3 atoms, 600 k-points, 5 steps): 10 s on 4 vCPUs (AMD EPYC).", "r²SCAN relaxation (3 atoms, 3,888 k-points, 4 steps): 9 s on 16 vCPUs (AMD EPYC).", "r²SCAN0 relaxation (3 atoms, 432 k-points, 4 steps): 86 s on 16 vCPUs (AMD EPYC).", "Together these used 29 vCPU-minutes."]}}